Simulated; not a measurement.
{"formula": "Ti3Te3S", "space_group": "P2_1/m", "property": "orbital make-up of the electronic states", "method": {"name": "r²SCAN, with Löwdin's projections of the states", "program": "our DFT code", "known_error": "In our tests on 61 crystals, our DFT code and VASP agreed within 0.05 eV on a centre and 1 point on a share nine times in ten, but another choice of orbitals often changes a share by 10 to 60% of itself, and typically moves a centre by 0.1 eV, or by 0.3 for an early metal's d and 0.7 for a metal's p."}, "notes": ["Our DFT code projects the states on free atoms' orbitals, made orthogonal by Löwdin's method, and our own script averages over energy, so counts and shares are approximate.", "A shell's centre is the mean energy of the middle 80% of its filled states, over all its element's atoms, and its marks are the means around their 10% and 90% points. Its count includes its share of the bonds, so a formally empty shell has one too.", "Energies are from the Fermi level, and states are counted down to −17 eV. A shell may have gaps between its marks, so its centre is a mean and needn't be a level. Weight in a distant band can pull a mark far out, and the centre too.", "Densities of states are of both spins, and are converged to about 5%, except beside narrow peaks and in dips. Those at the Fermi level are averaged over about 0.1 eV, so beside a steep edge they take in its tail.", "The rest of the states lies in shells that aren't named, such as most elements' outer s, or in no orbital, as between the atoms. Most metals' empty p shells aren't projected on, so their neighbours' counts and shares take in part of that weight.", "These states are calculated without spin–orbit coupling, which would split Te 5p.", "The remaining notes are on the crystal's structure and ground state.", "Without a U, r²SCAN can turn an insulating sulfide or selenide with moments into a metal, as r²SCAN did GaV₄S₈ in our tests, though most such metals had no gap in HSE06 either.", "r²SCAN can give a metal moments that are too large, or that the real one lacks, and can choose the wrong order."], "caution": "The crystal's structure or ground state is in some doubt; see the notes after the results.", "values": {"filled_shells": {"Ti 3d": {"electrons_per_atom": 2.9, "centre_eV": -2.26, "lower_mark_eV": -6.7, "upper_mark_eV": -0.4}, "Te 5s": {"electrons_per_atom": 1.8, "centre_eV": -11.43, "lower_mark_eV": -12.3, "upper_mark_eV": -8.8}, "Te 5p": {"electrons_per_atom": 4.4, "centre_eV": -3.02, "lower_mark_eV": -4.9, "upper_mark_eV": -1.2}, "S 3p": {"electrons_per_atom": 4.6, "centre_eV": -6.16, "lower_mark_eV": -7.1, "upper_mark_eV": -4.7}}, "states_at_the_fermi_level_per_eV_per_atom": 0.44, "mean_states_per_eV_per_atom_in_ranges_from_the_fermi_level": {"−1.5 to 0 eV": 0.55, "−0.3 to 0 eV": 0.46, "0 to 0.3 eV": 0.42, "0 to 1.5 eV": 1.1}, "shares_at_the_fermi_level_percent": {"Ti 3d": 78, "Te 5p": 16, "S 3p": 1, "Te 5s": 1, "the rest": 4}, "states_at_the_fermi_level_per_eV_per_atom_of_its_element": {"Ti 3d": 0.81, "Te 5s": 0.007, "Te 5p": 0.16, "S 3p": 0.032}}, "structure": {"cell": {"a": 7.746, "b": 3.745, "c": 10.867, "beta": 90.38}, "sites": [["Ti", "2e", 0.0945, 0.25, 0.3884], ["Ti", "2e", 0.1284, 0.25, 0.8348], ["Ti", "2e", 0.6897, 0.25, 0.37], ["Te", "2e", 0.1287, 0.25, 0.1269], ["Te", "2e", 0.6196, 0.25, 0.1261], ["Te", "2e", 0.622, 0.25, 0.6207], ["S", "2e", 0.1124, 0.25, 0.6145]], "relaxed_in": "r²SCAN", "starting_structure": "a calculated one from the Alexandria database"}, "ground_state": {"method": "r²SCAN", "program": "our DFT code", "energy_above_hull_meV_per_atom": 89, "magnetic_order": "ferrimagnetic", "kind_of_order_is_decided_in_this_method": false}, "notes_on_the_results": {"notes": ["Within 1.5 eV of the Fermi level the density of states, per eV and atom and averaged over about 0.1 eV, is highest (1.51) at +0.85 eV. Within 1.5 eV of the Fermi level it is lowest (0.39) at +0.15 eV.", "The remaining notes are on the crystal's structure and ground state.", "The magnetic order is undecided, since the lowest states are too close to rank with confidence."]}, "run_times": {"this_property": ["Our DFT code, r²SCAN single point with density of states (14 atoms, 200 k-points, 972-point k-mesh for the density of states, spin-polarised): 4.7 min on 16 vCPUs (Intel Xeon)."]}}